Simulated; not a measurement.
{"formula": "TlAg2Np3S8", "space_group": "R3m", "property": "band gap", "method": {"name": "HSE06, without phonons or spin–orbit coupling", "program": "dft", "known_error": "In our tests HSE06 left no gap in two magnets that are measured to have one of about 1 eV or more."}, "notes": ["The calculation keeps the crystal's symmetry, so it could miss a gap that needs orbitals or charges to order, or atoms to pair.", "The remaining notes are on the crystal's structure and ground state.", "A partly filled 5f shell has several states in r²SCAN, and a calculation can end in one that is up to 0.1 eV per atom above the lowest, with another gap and another ranking of the magnetic orders.", "The ground state's moments on neptunium are the spins alone, without the orbital moments that spin–orbit coupling brings. The real moments on neptunium, and their order, may be quite different, or they may vanish.", "r²SCAN puts the filled 5f levels of neptunium too high and the empty ones too low, which can close a gap, and then makes its magnetic order unreliable.", "r²SCAN+rVV10 can give a metal moments that are too large, or that the real one lacks, and can choose the wrong order."], "caution": "The crystal's structure or ground state is in some doubt; see the notes after the results.", "structure": {"cell": {"a": 8.233, "c": 17.711}, "sites": [["Tl", "3a", 0, 0, 0], ["Ag", "3a", 0, 0, 0.1725], ["Ag", "3a", 0, 0, 0.5425], ["Np", "9b", 0.1682, 0.8318, 0.391], ["S", "3a", 0, 0, 0.3147], ["S", "3a", 0, 0, 0.8035], ["S", "9b", 0.1468, 0.8532, 0.6373], ["S", "9b", 0.1713, 0.8287, 0.13]], "relaxed_in": "r²SCAN+rVV10", "starting_structure": "a calculated one from the Alexandria database"}, "values": {"band_gap_eV": 0.0}, "ground_state": {"method": "r²SCAN+rVV10", "program": "dft", "energy_above_hull_meV_per_atom": 97, "band_gap_eV": 0.0, "band_gap_with_spin_orbit_eV": 0.0, "magnetic_order": "ferromagnetic", "kind_of_order_is_decided_in_this_method": false}, "notes_on_the_results": {"notes": ["Neither spin has a gap at the Fermi level in HSE06.", "The remaining notes are on the crystal's structure and ground state.", "The magnetic order is undecided, since an order that lay near or below parallel spins in rougher runs has no final run on this structure.", "A distortion to a lower symmetry shifts atoms by up to 0.01 Å, which is averaged out in the structure that is given."]}, "run_times": {"this_property": ["HSE06 single point with band energies, with its SCF unconverged, 2 runs (14 atoms, 48 k-points, bands at 8 k-points, spin-polarised): 3.0 to 4.6 min each on 16 vCPUs (Intel Xeon).", "PBEsol+U single point, 3 runs (14 atoms, 9 k-points, spin-polarised): 17 to 87 s each on 4 vCPUs (AMD EPYC), summing to 2.8 min.", "PBEsol+U search for the lowest filling of the orbitals (14 atoms, 9 k-points, spin-polarised, light settings): 2.6 min on 4 vCPUs (AMD EPYC).", "HSE06 single point with band energies (14 atoms, 48 k-points, bands at 8 k-points, spin-polarised): 25 min on 32 vCPUs (AMD EPYC).", "Together these used 16 vCPU-hours."]}}